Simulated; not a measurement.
{"title": "A matched pair for the selective deposition of Ru: Ru(tmm)(CO)₃, with no inhibitor, on NiSi(010) and on SiO₂", "precursor": "Ru(tmm)(CO)₃ [tricarbonyl(trimethylenemethane)ruthenium]", "co-reactant": "H₂ [hydrogen]", "series": ["Selective deposition: Ru(tmm)(CO)₃ [tricarbonyl(trimethylenemethane)ruthenium], with no inhibitor, on two surfaces. The first is each member in turn, and the second is amorphous SiO₂ with 4.1 OH per nm²", "Selective deposition: each precursor, with no inhibitor, on two surfaces. The first is bare NiSi(010), in the setting Pnma, whose b is the shortest axis, and the second is amorphous SiO₂ with 4.1 OH per nm²"], "method": "Plane-wave PAW DFT, on periodic slabs. Learned potentials quenched any glass and proposed the poses and paths, and r²SCAN+rVV10 refined the lowest, so it gives the structures, bond lengths and charges. The other functionals' energies are single points on those structures, with hybrids only where the slab has a gap. A lower pose or path may exist, and only a few sorts of first reaction were searched.", "known_errors": "Such calculations failed our test of whether they predict a measured selectivity. A kinetic rule, which we fixed beforehand, turned their energies into a call of growth on one surface, on the other, or with no selectivity. It was right for 22 of 50 published cases (44%), where always saying “no selectivity” is right for 25. Of the 25 selective cases it got 6 and had 3 backwards, and it called 9 of the other 25 selective. Where all the functionals agreed it was right for 19 of 38. On 24 further cases it got 11, as does that same guess. This tests the slabs, the energies and that rule together, and says nothing of any one energy's accuracy. The simpler comparisons of rates that are given here weren't tested themselves, and neither they nor the methods' agreement should be read as a forecast of whether or where a film grows. Each surface is one small, ideal patch, which is taken to stay as it is. A rate is that of the most reactive site that was found, however scarce, so a face with few such sites can seem as reactive as one with many. Steps, grain boundaries, dirt, later reactions, the precursor's decomposition in the gas and the growth of nuclei are left out, so a ratio of first steps' rates isn't a film's selectivity. This method's transition states missed our check against measurements: r²SCAN+rVV10 put 18 of 19, mostly of small molecules on silicon and metals, lower against the gas than experiments do, and was off by 0.38 eV on average (76% of their mean size, or 3.7 decades in a rate at 250 °C), and rev-vdW-DF2 by 0.30 eV (59%). A second check judged r²SCAN+rVV10's mean errors by pass marks that we fixed beforehand. Its measurements are mostly of small molecules, and its desorptions mostly of weakly bound ones, near 200 K. The 55 free-energy barriers to desorption from metals were 22% off, mostly too high, which passes, but is no better than guessing one value for all (rev-vdW-DF2 was 30% off, mostly too low, and misses). Without Au and Ag r²SCAN+rVV10's error is 32%, which would miss. The 31 on bare oxides and graphite were 18% off, which passes (rev-vdW-DF2 was 29% off, and misses). The 20 prefactors of desorption were 1.5 decades off, mostly too high, which only just passes, but is no better than guessing one value for all. The 16 free-energy barriers to a first reaction on metals were 26% off, mostly too low, which misses (rev-vdW-DF2 was 26% off, mostly too low, and misses). The 14 free-energy barriers to a layer's decomposition on metals were 51% off, mostly too high, which misses, and is no better than guessing one value for all (rev-vdW-DF2 was 50% off, and misses). The worst was four times too high, in a perfect layer that left its fragments no free site, and 3 more layers gave no value. The 10 chances that a precursor reacts at a collision were 4.2 decades off, too high in 8, which misses, and is no better than guessing one value for all (rev-vdW-DF2 was 4.0 decades off, too high in 8, and misses). About half of those references are our estimates from the dose that saturates a face, whereas the calculation is for its best site. The 12 chances that H₂ or CH₄ reacts at a collision with a metal were 1.6 decades off, too high in 12, which passes (rev-vdW-DF2 was 1.0 decades off, too high in 10, and passes). The 43 full layers' densities were 27% off, which misses. On metals the outcome was right for 42 of 43 molecules that react on heating, and 18 of 27 that leave whole, which misses. Another 5 of its slowest cases hadn't ended. No rate was checked for a precursor of Mo, Ru or Hf, on a native oxide, or for any precursor on a layer. The NiSi(010) slab isn't in its lowest form. The values here count from the slab as it was prepared, unless they say otherwise. We didn't test whether a state has taken a lower form. The SiO₂ slab isn't in its lowest form. The values here count from the slab as it was prepared, unless they say otherwise.", "definitions": "Energies are electronic ones, in eV, with no zero-point term. A binding energy, a top and a reaction energy count from the surface and the molecule apart, and are negative where they lie lower. A reaction's top is its highest saddle, or what stands in for one, and its products may lie higher still. Its barrier is that top above the whole molecule's bound state, as it's given. No barrier was searched between that state and the gas or a path's start, so the desorption barrier is taken as the binding's size. A reaction's values are those of the site where its path was followed, and its product may lie lower at another. A table of the fastest reaction's rates takes each method's own fastest at each temperature. A star marks what is bound to the surface, and ·H a molecule or ligand that has taken up a hydrogen.", "rates": {"about": "Rates are by transition-state theory, from each named method's energies on r²SCAN+rVV10's structures, with a value for each temperature. The spread is the range of the methods' logarithms. rev-vdW-DF2 and optB88-vdW are close kin, so their agreement shows little. Gases are ideal, with their translation, rigid rotation, symmetry number and spin. Calculated vibrations are r²SCAN+rVV10's harmonic ones, of the whole molecule and of the surface's light atoms that it engages. A small imaginary one counts as real, and any under 50 cm⁻¹ is raised to that. Estimated vibrations come from a rule of ours, which turns a gas's rigid motions into soft vibrations and is fitted to calculated ones, so their prefactors are only typical ones. On 919 calculated states, most of them outside that fit, it misses the free energy's thermal part by 12% on average (about 13-fold in a rate at 280 °C), and by far more with bulky ligands, so it's shifted to match a like calculated state where there is one. Where H₂ meets a precursor's fragment, the estimate for a top or an added product is instead the median of the like calculated ones, which misses those by 7% on average. Every site is taken to cover 0.2 nm², to match the calculated one, to ignore its neighbours and to trap each molecule that strikes it while it's empty. Desorption follows from that by detailed balance. “At once” marks a constant over kT/h, about 10¹³ s⁻¹, where this theory fails and no spread is given. A reaction's rate is how fast an unreacted site is converted for good, if that were its only reaction. A product can fall back until its by-product leaves, or until a further step uses it up, which is assumed to take a second. Only the time that a site spends unreacted is counted, so a rate can exceed that step's. An H atom that splits off an arriving molecule on a metal is assumed not to return. The rate includes the wait for a molecule, so it can't exceed the collisions, and methods that all reach that limit may still differ on the barrier. Tunnelling, other conformers and a weakly bound molecule's free gliding are left out, so the spread isn't the whole error. These are single steps on an ideal face, and not rates of growth.", "celsius": [150, 250, 350], "pressures_Pa": {"co-reactant": 100}}, "surfaces": {"NiSi(010)": {"is": "bare NiSi(010), in the setting Pnma, whose b is the shortest axis", "note": "This five-layer slab takes a (1×2) distortion of up to 0.5 Å, which is calculated and not a measured one, and an adsorbate can change it.", "work_function_eV": {"r²SCAN+rVV10": 4.78}}, "SiO₂": {"is": "amorphous SiO₂ with 4.1 OH per nm²", "note": "This is one patch of 1.5 nm² of one glass, whose sites differ from each other and from other patches'. It has strained small rings, and hollows about 5 Å deep.", "its_form_here": "These are the values of another form of the surface, 0.02 eV below the prepared one in r²SCAN+rVV10, to which it relaxed once a molecule was taken off.", "slab's_band_edges_from_the_vacuum_eV": {"r²SCAN+rVV10": {"highest_filled": -7.92, "lowest_empty": -1.73}, "HSE06-D3(BJ)": {"highest_filled": -8.86, "lowest_empty": -1.55}}}}, "precursor_on_the_clean_surfaces": {"NiSi(010)": {"cell": "1.13 nm², 80 atoms before the gas, 3×3 k-points and 540 eV", "doubts": ["Some of these results are doubtful; see the notes after them."], "whole_molecule": {"held_by": "1 bond between its O and the face's Si, 1 bond between its C and the face's Ni, 2 bonds between its C and the face's Si and 1 bond between its Ru and the face's Si", "shortest_distances_Å": {"its O to the face's Si": 1.73, "its C to the face's Ni": 1.9, "its C to the face's Si": 1.99}, "its_most_stretched_bond": "Ru–C, by 24%", "bader_charge_of_the_bound_molecule_e": -1.85, "binding_energy_eV": {"r²SCAN+rVV10": -1.98, "rev-vdW-DF2": -1.56, "optB88-vdW": -1.59, "spread": "0.42 eV (21%)"}, "vibrations": "calculated", "desorption": {"log10_prefactor_per_second_at_250_C": 19.5, "log10_rate_constant_per_second": {"r²SCAN+rVV10": [-3.7, 0.7, 3.7], "rev-vdW-DF2": [1.4, 4.9, 7.2], "optB88-vdW": [1.0, 7.0]}}}, "fastest_reaction_by_r²SCAN+rVV10_at_250_C": {"equation": "Ru(tmm)(CO)₃ → Ru(tmm)(CO)₂* + CO*, with further changes of bonds", "doubts": ["Some of these results are doubtful; see the notes after them."], "sort": "scission of its Ru–CO bond", "lengths_at_its_top_Å": {"Ru–C, parting": 2.03}, "bader_charge_of_the_gas's_atoms_at_its_end_e": -3.26, "barrier_eV": {"r²SCAN+rVV10": 0.51, "rev-vdW-DF2": 0.4, "optB88-vdW": 0.45, "spread": "0.11 eV (22%)"}, "top_eV": {"r²SCAN+rVV10": -1.48, "rev-vdW-DF2": -1.15, "optB88-vdW": -1.14, "spread": "0.34 eV (23%)"}, "reaction_energy_eV": {"r²SCAN+rVV10": -2.29, "rev-vdW-DF2": -1.78, "optB88-vdW": -1.77, "spread": "0.52 eV (23%)"}, "vibrations": "calculated", "log10_prefactor_per_second_at_250_C": 12.9, "notes_on_the_results": {"doubts": ["By r²SCAN+rVV10 at 250 °C its product mostly falls back, so its rate rests on the assumed further step, and would be higher if that is quicker, as when its parts move apart on the metal or one of them desorbs.", "Bonds other than its own changed too, and the energies include that."]}}, "log10_rate_of_the_fastest_reaction_per_site_per_second": {"rev-vdW-DF2": [2.7, 1.4, -1.3], "optB88-vdW": [1.1, -1.4]}, "notes_on_the_results": {"doubts": ["The bound molecule has a bond far longer than in the gas (Ru–C, by 24%), so it's only loosely called whole.", "The lowest pose, at -2.51 eV in r²SCAN+rVV10, has one of the molecule's own bonds open. It isn't taken as the bound molecule, as a reaction's path opens such a bond on its way. That can be easy, and a molecule that settles in that pose is held more firmly, and may face higher barriers, than is given."]}}, "SiO₂": {"cell": "1.45 nm², 101 atoms before the gas, 1×1 k-points and 540 eV", "whole_molecule": {"held_by": "1 hydrogen bond between its O and the face's H", "shortest_distances_Å": {"its O to the face's H": 2.04}, "bader_charge_of_the_bound_molecule_e": 0.04, "binding_energy_eV": {"rev-vdW-DF2": -0.73, "optB88-vdW": -1.06, "HSE06-D3(BJ)": -0.93, "ωB97M-V": -0.89}, "vibrations": "calculated", "desorption": {"log10_prefactor_per_second_at_250_C": 17.6, "log10_rate_constant_per_second": {"r²SCAN+rVV10": [8.8, 10.5, 11.6], "rev-vdW-DF2": [10.3, 11.7, 12.7], "optB88-vdW": [6.3, 8.5, 9.9], "HSE06-D3(BJ)": [7.9, 9.8, 11.0], "ωB97M-V": [8.4, 10.2, 11.4], "spread": [4.0, 3.2, 2.8]}}}, "fastest_reaction_by_r²SCAN+rVV10_at_250_C": {"equation": "O–H* + Ru(tmm)(CO)₃ → O–Ru(CO)₃(tmm·H)*", "doubts": ["Some of these results are doubtful; see the notes after them."], "sort": "addition of the face's O–H to its tmm ligand and its Ru", "lengths_at_its_top_Å": {"O–H, parting": 1.51, "H–C, forming": 1.3, "Ru–O, forming": 3.41}, "bader_charge_of_the_gas's_atoms_at_its_end_e": 0.73, "barrier_eV": {"r²SCAN+rVV10": 1.03, "rev-vdW-DF2": 0.96, "optB88-vdW": 0.96, "HSE06-D3(BJ)": 1.05, "ωB97M-V": 1.02, "spread": "0.09 eV (9%)"}, "top_eV": {"r²SCAN+rVV10": 0.17, "rev-vdW-DF2": 0.24, "optB88-vdW": -0.1, "HSE06-D3(BJ)": 0.12, "ωB97M-V": 0.13, "spread": "0.34 eV (200%)"}, "reaction_energy_eV": {"r²SCAN+rVV10": -1.23, "rev-vdW-DF2": -1.05, "optB88-vdW": -1.39, "HSE06-D3(BJ)": -1.19, "ωB97M-V": -1.33, "spread": "0.34 eV (28%)"}, "vibrations": "calculated", "log10_prefactor_per_second_at_250_C": 12.0, "notes_on_the_results": {"doubts": ["By r²SCAN+rVV10 at 250 °C its product mostly falls back, so its rate rests on the assumed further step, and would be higher if that is quicker.", "Its reaction energy is that of a lower form of the product, to which no way was calculated."]}}, "log10_rate_of_the_fastest_reaction_per_site_per_second": {"r²SCAN+rVV10": [-3.4, -3.8, -5.5], "rev-vdW-DF2": [-4.3, -5.5, -6.9], "optB88-vdW": [-0.3, -4.2], "HSE06-D3(BJ)": [-2.8, -4.1, -5.8], "ωB97M-V": [-3.0, -3.0]}, "other_reactions": [{"equation": "Ru(tmm)(CO)₃ → Ru(tmm)(CO)₂* + CO", "doubts": ["Some of these results are doubtful; see the notes after them."], "r²SCAN+rVV10": {"top_eV": 1.03, "reaction_energy_with_the_by_product_in_the_gas_eV": 0.93}, "notes_on_the_results": {"doubts": ["Its saddle is very loose, or another motion's."]}}]}}, "co_reactant_on_the_clean_surface": {"NiSi(010)": {"cell": "1.13 nm², 80 atoms before the gas, 3×3 k-points and 510 eV", "whole_molecule": {"held_by": "no bond or hydrogen bond, going by distances", "shortest_distances_Å": {"its H to the face's Ni": 1.68}, "its_most_stretched_bond": "H–H, by 10%", "bader_charge_of_the_bound_molecule_e": -0.03, "binding_energy_eV": {"r²SCAN+rVV10": -0.33, "rev-vdW-DF2": -0.17, "optB88-vdW": -0.1, "spread": "0.23 eV (70%)"}, "vibrations": "calculated", "desorption": {"log10_prefactor_per_second_at_250_C": 14.9, "log10_rate_constant_per_second": {"r²SCAN+rVV10": [12.1, 12.7, 13.0], "rev-vdW-DF2": ["at once", "at once", "at once"], "optB88-vdW": ["at once", "at once", "at once"]}}}, "fastest_reaction_by_r²SCAN+rVV10_at_250_C": {"equation": "H₂ → H* + H*", "doubts": ["Some of these results are doubtful; see the notes after them."], "sort": "scission of its H–H bond", "lengths_at_its_top_Å": {"H–H, parting": 1.44}, "bader_charge_of_the_gas's_atoms_at_its_end_e": -1.34, "barrier_eV": {"r²SCAN+rVV10": 0.45, "rev-vdW-DF2": 0.42, "optB88-vdW": 0.44, "spread": "0.03 eV (7%)"}, "top_eV": {"r²SCAN+rVV10": 0.12, "rev-vdW-DF2": 0.24, "optB88-vdW": 0.34, "spread": "0.22 eV (183%)"}, "reaction_energy_eV": {"r²SCAN+rVV10": -1.33, "rev-vdW-DF2": -1.05, "optB88-vdW": -1.06, "spread": "0.28 eV (21%)"}, "vibrations": "calculated", "log10_prefactor_per_second_at_250_C": 12.9, "notes_on_the_results": {"doubts": ["Its reaction energy is that of a lower form of the product, to which no way was calculated."]}}, "log10_rate_of_the_fastest_reaction_per_site_per_second": {"r²SCAN+rVV10": [2.7, 3.1], "rev-vdW-DF2": [1.2, 1.7, 2.1], "optB88-vdW": [0.1, 0.8, 1.3]}}}, "comparison": {"about": "These are calculated steps on ideal slabs, and no forecast of whether or where a film grows, even where the methods agree. A rule that we built on such steps called 22 of 50 published cases of selective deposition rightly (44%), where always saying “no selectivity” gets 25. What follows comes from the same states as the rates above. The precursor's uptake is how often an empty site gains it for at least a second. Where the bound molecule stays that long, every collision is assumed to count, less any that a calculated saddle before that state turns back. Otherwise it's the collisions times the chance of its likeliest reaction that leaves its central atom there. It has a range where a product can fall back or carry that atom off, or where the whole molecule, if it ignored its neighbours, would fill most sites but leaves within a second, as the further step that uses that state up takes a second or no time. Where r²SCAN+rVV10 has a by-product leave within that second, its calculated exit is the further step, and gives no range.", "log10_of_the_precursor's_uptake_on_NiSi(010)_over_that_on_SiO₂": {"r²SCAN+rVV10": [7.6, 8.0, "5.6 to 9.6"], "rev-vdW-DF2": [8.5, "5.2 to 9.6", "2.1 to 11.0"], "optB88-vdW": [4.4, "1.8 to 6.4", "-0.8 to 8.3"], "spread": [4.1, 6.2]}, "at_250_C": "By r²SCAN+rVV10, on NiSi(010) the precursor is taken up by reacting (Ru(tmm)(CO)₃ → Ru(tmm)(CO)₂* + CO*, with further changes of bonds), at about 10^4 s⁻¹. On NiSi(010) that uptake is an empty site's, but most sites hold the whole molecule, and so react at about 10^3 s⁻¹. On SiO₂ the precursor is taken up by reacting (O–H* + Ru(tmm)(CO)₃ → O–Ru(CO)₃(tmm·H)*), at about 10^-4 s⁻¹. Its calculated uptake is at least tenfold faster on NiSi(010) by all 3 methods."}, "run_times": {"about": "Measured hours of all the calculations that this pair draws on, most of which other records share. A card is a GPU.", "programs": ["dft", "dft", "PET-MAD-S 1.6.0", "dft-python", "simple-dftd3 1.7"], "r²SCAN+rVV10": {"core_hours": 579.39, "card_hours": 0.11}, "rev-vdW-DF2": {"core_hours": 25.23}, "optB88-vdW": {"core_hours": 29.48}, "HSE06-D3(BJ)": {"core_hours": 5.19, "card_hours": 0.09}, "ωB97M-V": {"core_hours": 29.33, "card_hours": 0.23}, "searches, and other runs": {"core_hours": 266.5, "card_hours": 0.19}}}